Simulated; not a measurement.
{"material": "amorphous Si₇₀Ge₂₀Sr₁₀ oxide", "family": "silicate glasses and oxynitrides", "design": {"base": "Si", "second": "Sr", "second_percent": 10, "third": "Ge", "third_percent": 20, "fourth": null, "fourth_percent": 0, "nitrogen": 0}, "nominal_atomic_percent": {"Ge": 6.9, "O": 65.52, "Si": 24.14, "Sr": 3.45}, "method": "One cell of this glass, which learned potentials quenched from the melt and DFT then relaxed. One cell's values scatter about the glass's. Springs kept the hot anions from pairing. So fast a quench leaves more disorder than a real glass has, and the composition may really crystallise or unmix. VASP then calculated the cells in r²SCAN+rVV10 at one k-point, without spin. A learned potential proposes how the ions follow a strain or a field, and directions in which it slides are pinned. That can leave one cell's modulus a fifth too high. The moduli are Voigt's averages, an upper bound. Neighbours are counted within 1.32 times the cation's usual distance to its three nearest anions, and their means are over the cations. The mean bond length averages each kind of bond's median. The formation energy is from the elements' crystals and molecules, with no correction. The electrons' responses are plain r²SCAN's. The spectrum is of independent electrons on a finer mesh, with the empty bands raised by HSE06's shift. Tauc's line is fitted where α is 30,000 to 200,000 per cm, and no gap is given where it ends well below the cells' lowest transitions. The index is at 633 nm, from ε∞ in a finite field, with that spectrum's dispersion.", "check_against_measurements": {"summary": "Against measurements on dense films and bulk glasses of oxides and oxynitrides, this method's mean error, and its root-mean-square error in a change, were: density 1% low and 5% (45 cases); Young's modulus 18% low and 21% (29 cases); index 1% high and 3% (34 cases); dielectric constant κ 3% low and 37% (76 cases); Tauc gap 13% low and 23% (31 cases, and 1 with no value). Over amorphous materials of all sorts, they were 1% high and 2% for 50 bond lengths, and 1% high and 13% for 53 coordination numbers. No formation energy or thermal conductivity was compared.", "properties": {"density": {"bar": "met", "least_change_taken_as_resolved": "12%"}, "Young's modulus": {"bar": "missed, with an error in a change of 21% (23% among films), against a bar of 11% and 64% for predicting no change", "least_change_taken_as_resolved": "26%"}, "refractive index": {"bar": "missed, with an error in a change of 4.1% among films, against a bar of 3.5% and 19% for predicting no change", "least_change_taken_as_resolved": "7%"}, "dielectric constant κ": {"bar": "missed, with an error in a change of 37% (45% among films), against a bar of 15% and 90% for predicting no change", "least_change_taken_as_resolved": "57%"}, "Tauc gap": {"bar": "missed, with an error in a change of 23%, against a bar of 9% and 39% for predicting no change", "least_change_taken_as_resolved": "26%"}, "mean bond length": {"bar": "missed, with an error in a change of 2.7% among films, against a bar of 2% and 22% for predicting no change", "least_change_taken_as_resolved": "4%"}, "mean coordination number": {"bar": "missed, with an error in a change of 13% (15% among films), against a bar of 10% and 69% for predicting no change", "least_change_taken_as_resolved": "17%"}}}, "atoms_in_the_cell": {"Ge": 7, "O": 67, "Si": 25, "Sr": 3}, "density_g_per_cm3": 2.676, "youngs_modulus_gpa": 52.978, "mean_coordination": 4.229, "mean_bond_length_angstrom": 1.777, "formation_energy_ev_per_atom": -2.738, "bulk_modulus_gpa": 29.25, "shear_modulus_gpa": 22.109, "failures": [], "structure_from_the_learned_potential": {"cubic_cell_side_angstrom": 11.703, "positions_angstrom": {"Ge": [[7.955, 1.03, 1.413], [0.972, 6.311, 8.788], [3.429, 9.041, 2.978], [3.238, 9.656, 0.051], [3.473, 5.081, 7.992], [8.88, 0.102, 4.563], [1.513, 0.085, 10.325]], "O": [[1.893, 1.611, 9.503], [1.077, 3.74, 10.97], [1.379, 9.177, 6.82], [9.686, 5.342, 8.598], [3.174, 10.996, 6.495], [9.365, 9.696, 1.219], [6.873, 5.077, 1.186], [3.079, 3.019, 4.255], [10.235, 8.956, 10.105], [2.651, 9.196, 4.511], [8.937, 6.772, 4.628], [6.539, 7.999, 5.065], [11.165, 6.014, 3.58], [10.179, 3.077, 7.397], [7.91, 0.757, 3.327], [5.117, 9.376, 3.311], [2.897, 4.47, 6.46], [1.919, 0.644, 0.278], [7.474, 7.626, 0.624], [8.878, 4.415, 11.396], [7.799, 10.456, 7.403], [5.694, 0.168, 6.544], [2.665, 6.567, 8.428], [0.194, 11.158, 9.365], [11.39, 10.86, 2.667], [6.684, 10.85, 10.418], [0.83, 10.978, 5.09], [8.184, 0.924, 6.017], [7.178, 3.433, 7.291], [6.008, 6.942, 2.737], [10.509, 0.842, 4.465], [3.803, 1.965, 6.554], [2.777, 10.099, 1.731], [7.16, 5.705, 6.158], [9.753, 7.21, 1.684], [3.105, 3.967, 9.243], [0.514, 4.832, 7.99], [3.228, 7.402, 2.375], [8.952, 10.129, 5.076], [8.446, 8.034, 6.809], [4.597, 0.421, 11.668], [2.758, 7.997, 11.535], [11.269, 7.717, 5.609], [9.663, 0.613, 1.333], [6.756, 11.422, 1.295], [0.538, 6.258, 10.492], [11.642, 7.571, 8.232], [9.344, 11.41, 9.885], [3.437, 2.706, 11.416], [4.89, 6.578, 0.421], [7.717, 2.736, 1.683], [3.884, 0.531, 4.409], [2.652, 10.429, 10.316], [4.998, 9.609, 0.217], [2.41, 5.566, 0.625], [7.378, 0.932, 8.615], [10.489, 5.186, 5.989], [1.348, 1.169, 3.471], [3.567, 1.623, 2.095], [11.507, 5.349, 1.053], [5.268, 3.957, 5.544], [5.202, 5.252, 7.884], [7.827, 1.389, 11.174], [10.436, 9.661, 7.179], [11.318, 10.805, 11.697], [9.27, 4.674, 2.321], [7.749, 8.817, 2.923]], "Si": [[6.191, 4.545, 6.78], [7.836, 0.226, 10.054], [3.762, 3.351, 5.679], [2.348, 2.987, 10.248], [8.223, 4.163, 1.114], [10.444, 10.916, 1.34], [5.789, 11.023, 0.065], [6.32, 8.326, 3.505], [8.912, 9.585, 6.633], [10.424, 5.796, 2.162], [11.608, 8.558, 6.966], [6.307, 6.556, 1.194], [2.054, 10.116, 5.704], [3.387, 1.327, 0.537], [10.642, 4.589, 7.563], [7.202, 0.241, 7.145], [8.589, 8.358, 1.629], [2.93, 1.558, 3.555], [10.502, 6.454, 4.988], [0.981, 5.197, 11.665], [7.738, 7.113, 5.684], [10.643, 10.455, 10.195], [0.173, 0.123, 3.891], [3.343, 6.866, 0.834], [4.182, 0.472, 6.028]], "Sr": [[8.544, 3.216, 9.305], [8.851, 3.237, 5.419], [9.634, 6.764, 10.449]]}}, "structure_relaxed_by_dft": {"cubic_cell_side_angstrom": 11.646, "positions_angstrom": {"Ge": [[7.9, 0.993, 1.425], [0.959, 6.281, 8.767], [3.396, 9.009, 2.984], [3.188, 9.585, 0.052], [3.465, 5.106, 7.915], [8.843, 0.087, 4.552], [1.508, 0.075, 10.229]], "O": [[1.913, 1.586, 9.392], [1.084, 3.686, 10.886], [1.379, 9.165, 6.848], [9.634, 5.29, 8.565], [3.152, 10.991, 6.499], [9.348, 9.64, 1.207], [6.842, 5.047, 1.182], [3.069, 3.053, 4.177], [10.159, 8.907, 10.062], [2.646, 9.159, 4.534], [8.921, 6.787, 4.595], [6.513, 7.97, 5.068], [11.149, 6.007, 3.564], [10.14, 3.041, 7.331], [7.85, 0.702, 3.317], [5.089, 9.352, 3.308], [2.878, 4.539, 6.367], [1.909, 0.648, 0.237], [7.421, 7.601, 0.622], [8.869, 4.359, 11.377], [7.726, 10.408, 7.367], [5.655, 0.222, 6.501], [2.653, 6.574, 8.415], [0.187, 11.091, 9.269], [11.361, 10.802, 2.652], [6.663, 10.735, 10.368], [0.828, 10.948, 5.079], [8.161, 0.927, 5.998], [7.138, 3.382, 7.249], [5.982, 6.911, 2.747], [10.455, 0.858, 4.431], [3.758, 2.023, 6.502], [2.739, 10.065, 1.73], [7.19, 5.647, 6.106], [9.701, 7.146, 1.659], [3.107, 3.956, 9.141], [0.527, 4.792, 7.966], [3.193, 7.361, 2.393], [8.932, 10.057, 5.066], [8.42, 7.984, 6.816], [4.58, 0.382, 11.572], [2.686, 7.928, 11.498], [11.233, 7.729, 5.591], [9.623, 0.612, 1.329], [6.711, 11.312, 1.302], [0.517, 6.207, 10.469], [11.556, 7.528, 8.213], [9.3, 11.371, 9.815], [3.461, 2.685, 11.299], [4.846, 6.532, 0.433], [7.654, 2.702, 1.714], [3.844, 0.552, 4.382], [2.635, 10.347, 10.239], [4.95, 9.507, 0.226], [2.391, 5.49, 0.648], [7.312, 0.934, 8.592], [10.451, 5.188, 5.968], [1.335, 1.198, 3.43], [3.568, 1.613, 2.048], [11.443, 5.242, 1.069], [5.258, 3.966, 5.482], [5.2, 5.27, 7.816], [7.76, 1.351, 11.15], [10.381, 9.648, 7.196], [11.283, 10.764, 11.613], [9.214, 4.631, 2.372], [7.719, 8.79, 2.919]], "Si": [[6.18, 4.521, 6.731], [7.783, 0.205, 10.012], [3.735, 3.398, 5.603], [2.361, 2.964, 10.14], [8.181, 4.12, 1.143], [10.419, 10.864, 1.323], [5.755, 10.912, 0.067], [6.291, 8.302, 3.507], [8.866, 9.541, 6.632], [10.377, 5.744, 2.167], [11.553, 8.545, 6.971], [6.265, 6.523, 1.2], [2.044, 10.093, 5.715], [3.388, 1.313, 0.492], [10.6, 4.553, 7.524], [7.154, 0.266, 7.113], [8.551, 8.317, 1.623], [2.919, 1.581, 3.502], [10.481, 6.455, 4.968], [0.967, 5.125, 11.618], [7.724, 7.082, 5.665], [10.588, 10.403, 10.121], [0.181, 0.14, 3.869], [3.299, 6.809, 0.856], [4.142, 0.524, 6.0]], "Sr": [[8.522, 3.167, 9.271], [8.81, 3.235, 5.358], [9.532, 6.721, 10.399]]}}, "run_times": ["melt and quench on the learned potential PET-MAD-S 1.6, 6 runs (99 to 102 atoms): 6,241 to 8,383 s each on 4 vCPUs (AMD EPYC).", "r²SCAN+rVV10 relaxation in VASP, 6 runs (99 to 102 atoms): 537 to 3,781 s each on 16 vCPUs (AMD EPYC, Intel Xeon).", "r²SCAN response to a field in VASP, 4 runs (99 to 101 atoms): 1,097 to 1,694 s each on 16 vCPUs (AMD EPYC, Intel Xeon).", "r²SCAN+rVV10 force constants in VASP, 4 runs (99 to 101 atoms): 885 to 1,336 s each on 16 vCPUs (AMD EPYC).", "r²SCAN+rVV10 elastic constants in VASP, 6 runs (99 to 102 atoms): 1,447 to 4,036 s each on 16 vCPUs (AMD EPYC, Intel Xeon).", "HSE06 levels in VASP, 4 runs (99 to 101 atoms): 164 to 196 s each on 16 vCPUs (AMD EPYC, Intel Xeon).", "r²SCAN optical spectrum in VASP, 4 runs (99 to 101 atoms): 455 to 1,317 s each on 16 vCPUs (AMD EPYC, Intel Xeon).", "r²SCAN response to a field in VASP (again, by damped steps, as the Born charges had missed their sum rule) (101 atoms): 2,378 s on 16 vCPUs (Intel Xeon)."]}